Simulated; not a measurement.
{"formula": "CsErZnTe3", "space_group": "Cmcm", "property": "relaxed structure and ground state", "method": {"name": "B3LYP", "program": "our DFT code", "in_general": "The crystal is relaxed with density functional theory in our DFT code, a plane-wave PAW code, using B3LYP, a hybrid functional that was fitted to molecules, with a fifth of exact exchange, with spin. DFT starts from a learned potential's guess (PET-MAD or PET-OMat) where that lies near the starting structure, and from the starting structure too where the guess goes far. A few collinear magnetic orders are tried wherever a moment survives, and the relaxation keeps the starting symmetry unless such an order lowers it. All this is at 0 K, for perfectly ordered crystals, without zero-point energy, spin–orbit coupling, a Hubbard U or long-range dispersion forces. Here r²SCAN relaxes each crystal first and searches its magnetic orders. B3LYP then relaxes it again on a coarser k-mesh, and its energy is corrected to the usual mesh by the change that r²SCAN shows between the two. In HSE06, where we tested it, that leaves an error of about 2 meV per atom in an insulator, and up to 20 in a metal. Where both functionals give a crystal no moments and a gap of over 0.15 eV, and r²SCAN shows that the coarser mesh displaces its structure, that is corrected in the same way.", "caveats": ["Holding 4f in the core can leave false steps in formation energy against La and Lu, which keep it in the valence. We haven't measured them in B3LYP. A frozen 4f shell overstates the lanthanides' contraction. In our r²SCAN tests against measured cells, insulators' volumes were typically 2% too large with Pr or Nd and 1 to 2% too small with Dy to Tm, against 0.5% too large with Y, La or Lu.", "Spin–orbit coupling, which is left out, may narrow this gap. In our tests on 257 tellurides, pooled over methods from PBE and r²SCAN to hybrids and G₀W₀, it took 0.2 eV off the gap in the median, and up to 0.6.", "Our PAW files hold the 4f electrons of Er in the core, as those of a trivalent ion, so its 4f moments and levels are left out unless a method treats that shell by name."]}, "notes": ["Er is calculated as trivalent, with its 4f electrons held in the core, so their moment and levels are left out. Its PAW file is pslibrary's, regenerated by Quantum ESPRESSO 7.5's atomic code with an added f projector that was set by agreement with VASP.", "Holding 4f in the core can leave false steps in formation energy against La and Lu, which keep it in the valence. We haven't measured them in B3LYP. A frozen 4f shell overstates the lanthanides' contraction. In our r²SCAN tests against measured cells, insulators' volumes were typically 2% too large with Pr or Nd and 1 to 2% too small with Dy to Tm, against 0.5% too large with Y, La or Lu."], "values": {"volume_Å3_per_atom": 39.22, "density_g_per_cm3": 5.28, "band_gap_eV": 2.59, "least_direct_gap_eV": 2.59, "magnetic_order_without_4f_moments": "none"}, "structure": {"cell": {"a": 4.5, "b": 17.598, "c": 11.888}, "sites": [["Cs", "4c", 0, 0.2537, 0.25], ["Er", "4a", 0, 0, 0], ["Zn", "4c", 0, 0.5361, 0.25], ["Te", "4c", 0, 0.9422, 0.25], ["Te", "8f", 0, 0.3852, 0.5587]], "relaxed_in": "B3LYP", "starting_structure": "a measured one from the Crystallography Open Database", "before_relaxation": {"space_group": "Cmcm", "cell": {"a": 4.36, "b": 16.706, "c": 11.534}, "sites": [["Cs", "4c", 0, 0.2552, 0.25], ["Er", "4a", 0, 0, 0], ["Zn", "4c", 0, 0.5398, 0.25], ["Te", "4c", 0, 0.9412, 0.25], ["Te", "8f", 0, 0.3779, 0.5552]]}}, "measured": ["Measured at 153 K: a = 4.360 Å, b = 16.706 Å and c = 11.534 Å (Yao et al., Inorganic Chemistry, 2004; COD 4312036). The relaxed volume is 12.1% larger. In the measured cell, the relaxed fractional coordinates put every atom within 0.13 Å of its measured place."], "notes_on_the_results": {"notes": ["Relaxed CsErZnTe₃: space group Cmcm, 12 atoms in the primitive cell, 39.22 Å³ per atom, 5.28 g/cm³", "Neighbours: Cs has 8 Te (2 at 4.01, 4 at 4.03 and 2 at 4.34 Å). Er has 6 Te (4 at 3.10 and 2 at 3.14 Å) [ErTe₆ octahedron]. Zn has 4 Te (2 at 2.66 and 2 at 2.79 Å) [ZnTe₄ tetrahedron, angles 107 to 117°]. Te1 has 2 Zn at 2.79 Å (107° apart), 2 Er at 3.14 Å and 2 Cs at 4.01 Å. Te2 has 1 Zn at 2.66 Å, 2 Er at 3.10 Å and 3 Cs (2 at 4.03 and 1 at 4.34 Å). The shortest Er–Zn distance is 3.78 Å.", "Formation energy: −1.329 eV per atom, from bcc Cs (space group Im-3m), hcp Er (space group P6_3/mmc), hcp Zn (space group P6_3/mmc) and trigonal Te (space group P3_121).", "Magnetism: no moments. Er's 4f moment is left out, since its 4f electrons are held in the core.", "r²SCAN had relaxed the crystal to 36.36 Å³ per atom.", "Band gap (B3LYP): 2.59 eV, direct, at Γ. Spin–orbit coupling, which is left out, may narrow this gap. In our tests on 257 tellurides, pooled over methods from PBE and r²SCAN to hybrids and G₀W₀, it took 0.2 eV off the gap in the median, and up to 0.6. On this structure r²SCAN's gap is 1.85 eV, and direct."]}, "run_times": {"this_calculation": ["Our DFT code, r²SCAN single point, 3 runs (12 atoms): from 10 s (20 k-points) to 24 s (24 k-points, spin-polarised) on 4 vCPUs (AMD EPYC), summing to 54 s.", "Our DFT code, r²SCAN relaxation (12 atoms, 24 k-points, 6 steps): 29 s on 4 vCPUs (AMD EPYC).", "Our DFT code, r²SCAN relaxation (12 atoms, 120 k-points, 3 steps): 27 s on 16 vCPUs (AMD EPYC).", "Our DFT code, B3LYP relaxation (12 atoms, 20 k-points, 9 steps): 17 min on 16 vCPUs (AMD EPYC).", "Our DFT code, r²SCAN single point with band energies (12 atoms, 24 k-points, bands at 48 k-points): 15 s on 16 vCPUs (AMD EPYC).", "Our DFT code, r²SCAN single point with band energies (12 atoms, 24 k-points, bands at 4 k-points): 8 s on 4 vCPUs (AMD EPYC).", "Our DFT code, B3LYP single point with band energies (12 atoms, 24 k-points, bands at 1 k-point): 1.7 min on 16 vCPUs (AMD EPYC).", "Together these used 5.2 vCPU-hours."]}}